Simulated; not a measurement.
{"subject": "A step of wet etching: the Ge–H bond of GeH(GeH₃)₂–H, attacked in water by H₂O₂, as an oxidant, with 1 further water molecule", "context": "The cluster is a free molecule that stands for one site of germanium, with no lattice to hold it. The etchant is met in peroxide baths. Clusters and etchants are crossed systematically, so this needn't be a workable etch, and one step's rate isn't a film's etch rate.", "cluster_smiles": "[GeH3][GeH:1]([GeH3])[H:2]", "etchant_smiles": "[OH:3][OH:4]", "numbered_atoms": "1 is the centre, 2 leaves it, and 3 or an atom like it attacks, and parts from 4. Protons on N, O, S and halogens are free to move, so the names are of the starting forms.", "total_charge": 0, "method": {"search": "A learned potential (OrbMol-v2), with a correction for the solvent that we fitted to DFT, searched at random for the complexes, intermediates and saddles, with protons passing directly or by way of the other molecules. It kept only paths on which the named etchant breaks the named bond, though a water may bind the centre too, and which leave the cluster's other bonds whole. So an attack by another of the molecules, on another bond or on a capping group may be faster. Most of that search ran on a quicker network that we taught to copy the potential, which then refined the lowest. All structures are closed shells, so no path by way of radicals, or of the solid's own electrons and holes, was searched.", "structures_and_vibrations": "B3LYP-D4 in PySCF, in a C-PCM continuum of water with SMD's radii (but at least 2 Å for metals), then converged the lowest candidates, followed each saddle downhill to both its ends by relaxations in short steps, and gave the vibrations, by differences of its forces. Its basis is def2-SVP on H to F, and def2-TZVP on heavier atoms without the main groups' f functions, with diffuse functions on N, chalcogens and halogens. Every structure, vibration and energy here is from DFT or beyond. ", "energies": "Final energies are single points by PySCF, in the def2-TZVPD basis with density fitting, in SMD's continuum of water at 25 °C, with SMD18's radii for Br and I and at least 2 Å for each metal. Elements past Kr have def2's scalar-relativistic core potentials, and there is no other relativity, no spin–orbit coupling and no counterpoise correction. The second continuum is C-PCM, with 1.2 times the van der Waals radii (1.32 Å for H, and at least 2.4 Å for metals) and no surface tensions. The values in a vacuum are on the same structures. There most ions with two or more negative charges don't bind their last electrons, which only the basis holds in. CCSD(T) is a composite estimate of its basis limit in a vacuum, with ωB97M-V's solvation energy added: Hartree–Fock in quadruple zeta, MP2's correlation extrapolated from triple and quadruple zeta (both by PySCF), and Psi4's DLPNO-CCSD(T) less its local MP2 in triple zeta, with its normal cut-offs, but for a tight one on pairs and looser ones on triples. The bases are jun-cc-pV(n+d)Z for H, B to F and Al to Cl, cc-pwCVnZ for the d block, and aug-cc-pwCVnZ less its highest diffuse shell for the heavier p block, with core potentials from Cu on. The d block's outer cores and the heavier p block's d shells are correlated, and other cores are frozen. On 14 small reactions of ours, the local approximation was 0.014 eV (0.6% of their mean size) from canonical CCSD(T) on average, and at most 0.04 eV (3%), and bound every complex a little too weakly.", "charges_and_bond_orders": "Charges, Wiberg's bond orders (both in intrinsic atomic orbitals) and frontier levels are ωB97M-V's in SMD. Atoms are numbered by their lines in that point's own structure, and angles are in degrees.", "free_energies": "A free energy adds to each method's energy the zero-point and thermal terms of a rigid rotor and harmonic oscillator, with Grimme's free-rotor entropy for soft modes, at 1 mol/L. Each state is the lowest arrangement that was found for it, with no symmetry number or entropy of conformers, so values are for one bond. Changes of conformer and of hydrogen bonds, the moves of protons away from an intermediate's centre or within the reactants' and products' complexes, and a metal's uptake of water are all taken to be fast.", "barriers_and_rates": "The barrier is the largest rise in free energy along the path, from the separate reactants, their complex, or any intermediate that is reached before that rise's top. B3LYP-D4, with estimated thermal terms, judges which minima off the path are so reached. But where such a minimum seemed deep enough to raise the barrier, and its way in lay within about 30 kJ/mol of that top, ωB97M-V at 25 °C settles it for all methods. Every method's barrier is along the path that is lowest by ωB97M-V, which needn't be its own lowest. Rates are Eyring's, with no tunnelling or recrossing. The continuum is that of pure water at 25 °C at every temperature, which is a rough stand-in for a hot or concentrated bath, and its own entropy is counted in the energy. Bringing molecules together costs a gas's entropy here, so a barrier from the separate reactants probably grows too fast with temperature, by roughly 15 kJ/mol in 100 K, and these rates give no reliable activation energy."}, "known_errors": "These calculations missed their check against measurements, in every method. On 31 measured rates of molecules in water, ωB97M-V's barriers are 13 kJ/mol (17%) off on average, which is over a hundredfold in rate. It orders 49 of 53 clearly different pairs of molecules' rates rightly, but its differences are about as far off as the measured ones are large. Against 19 etch rates of Si, Ge and their compounds, each taken as one site's barrier, it's 27 kJ/mol (30%) off, and orders only 16 of 21 clear pairs rightly, so it doesn't predict selectivities. Its 22 activation energies are 30 kJ/mol (51%) too low on average. No molecule tested an oxidation, fluoride's attack on Si, or any bond of Si or Ge but Si–O, and nothing tested HfO₂, ZrO₂, a low-k film or any III–V compound but AlN. For bonds of Ge, ωB97M-V rightly makes SiGe slower than Si in TMAH, but with a barrier 40 kJ/mol (46%) too high. That of Ge in H₂O₂ is 57 (83%) too high, which wrongly makes it slower than Si there, though it really etches far faster. In our oxidations by peroxides, ωB97M-V is on average 14 kJ/mol (about 12% of the barrier) above CCSD(T) at 100 highest saddles whose O–O is over 1.7 Å, by up to 49, but on average level with it at 292 shorter ones. So a barrier with a long O–O is probably too high, and its choice between two mechanisms with unlike O–O lengths is unreliable. The products' complex is the lowest oxidised form that was found, which may lie further steps beyond the last saddle. In our own tests, three new searches in place of the one, with an earlier and less thorough way of following them up, moved 102 barriers by 4 kJ/mol (6%) on average, 13 of them by over 10, and by at most 26. Converging and vibrating the structures again in a triple-zeta basis on every atom moved 21 smaller cases' barriers by 1.2 kJ/mol (1.4%) on average, and by at most 4. The forces leave out the grid's response. Adding it, on a finer grid, moved 34 structures' free energies by 0.3 kJ/mol on average (0.4% of a typical barrier), and by at most 3.", "separate_reactants": {"about": "The zero of every level is the cluster alone at 1 mol/L, and the etchant together with its waters at 1 mol/L, each in the continuum.", "cluster": {"centre": "Ge2", "centre's_charge": 0.15, "centre's_neighbours": [{"atoms": "Ge2–H7", "group": "H, which leaves", "length_ang": 1.546, "bond_order": 0.97, "charge": -0.08}, {"atoms": "Ge2–Ge1", "group": "GeH₃", "length_ang": 2.437, "bond_order": 0.99, "charge": 0.28, "angle_from_the_leaving_atom": 110}, {"atoms": "Ge2–Ge3", "group": "GeH₃", "length_ang": 2.437, "bond_order": 0.99, "charge": 0.28, "angle_from_the_leaving_atom": 110}, {"atoms": "Ge2–H8", "group": "H", "length_ang": 1.546, "bond_order": 0.97, "charge": -0.08, "angle_from_the_leaving_atom": 107}], "highest_filled_eV": -9.348, "lowest_empty_eV": 1.337}, "etchant_with_its_waters": {"molecules": "H₂O₂ + H₂O", "highest_filled_eV": -10.835}}, "mechanism": "oxidation in one step", "lowest_path_found": [{"point": "the reactants' complex", "molecules": "Ge₃H₈ + H₂O₂ + H₂O", "free_energy_at_25_C_kJ_per_mol": {"ωB97M-V": 28.4, "PBE0-D3(BJ)": 26.5, "r²SCAN-D4": 28.6, "LC-ωPBE-D3(BJ)": 28.2, "ωB97M-V in C-PCM": 43.3}, "energy_without_thermal_terms_by_ωB97M-V_kJ_per_mol": -21.5, "centre": "Ge2", "centre's_charge": 0.14, "centre's_neighbours": [{"atoms": "Ge2–H4", "group": "H, which leaves", "length_ang": 1.545, "bond_order": 0.96, "charge": -0.08}, {"atoms": "Ge2–Ge1", "group": "GeH₃", "length_ang": 2.436, "bond_order": 1.0, "charge": 0.28, "angle_from_the_leaving_atom": 110}, {"atoms": "Ge2–Ge3", "group": "GeH₃", "length_ang": 2.436, "bond_order": 0.99, "charge": 0.28, "angle_from_the_leaving_atom": 110}, {"atoms": "Ge2–H11", "group": "H", "length_ang": 1.546, "bond_order": 0.97, "charge": -0.07, "angle_from_the_leaving_atom": 107}]}, {"point": "saddle 1", "what": "Between the two ends of its descents, Ge2–O5 forms, H4–O6 forms, Ge2–H4 breaks and O5–O6 breaks.", "unstable_mode_per_cm": "857i", "that_mode_mostly_changes": ["Ge2–H4", "O5–O6"], "free_energy_at_25_C_kJ_per_mol": {"ωB97M-V": 163.4, "PBE0-D3(BJ)": 125.6, "r²SCAN-D4": 86.9, "LC-ωPBE-D3(BJ)": 187.6, "ωB97M-V in C-PCM": 176.8}, "energy_without_thermal_terms_by_ωB97M-V_kJ_per_mol": 131.2, "centre": "Ge2", "centre's_charge": 0.19, "centre's_neighbours": [{"atoms": "Ge2–H4", "group": "H, which leaves", "length_ang": 1.684, "bond_order": 0.58, "charge": 0.06}, {"atoms": "Ge2–Ge1", "group": "GeH₃", "length_ang": 2.44, "bond_order": 0.98, "charge": 0.3, "angle_from_the_leaving_atom": 103}, {"atoms": "Ge2–Ge3", "group": "GeH₃", "length_ang": 2.437, "bond_order": 0.98, "charge": 0.3, "angle_from_the_leaving_atom": 106}, {"atoms": "Ge2–O5", "group": "OH(O)", "length_ang": 2.947, "bond_order": 0.13, "charge": -0.48, "hydrogen_bonds_accepted": 0, "angle_from_the_leaving_atom": 8}, {"atoms": "Ge2–H11", "group": "H", "length_ang": 1.545, "bond_order": 0.96, "charge": -0.06, "angle_from_the_leaving_atom": 105}], "other_changing_bonds": [{"atoms": "O5–O6", "length_ang": 1.808, "bond_order": 0.61}], "other_imaginary_modes_counted_as_real_per_cm": ["39i"]}, {"point": "the products' complex", "molecules": "Ge₃H₈O + 2 H₂O", "free_energy_at_25_C_kJ_per_mol": {"ωB97M-V": -336.2, "PBE0-D3(BJ)": -333.4, "r²SCAN-D4": -332.5, "LC-ωPBE-D3(BJ)": -336.7, "ωB97M-V in C-PCM": -317.5}, "energy_without_thermal_terms_by_ωB97M-V_kJ_per_mol": -387.7, "centre": "Ge2", "centre's_charge": 0.56, "centre's_neighbours": [{"atoms": "Ge2–H4", "group": "H(O), which leaves", "length_ang": 2.404, "bond_order": 0, "charge": 0.41}, {"atoms": "Ge2–Ge1", "group": "GeH₃", "length_ang": 2.441, "bond_order": 0.96, "charge": 0.27}, {"atoms": "Ge2–Ge3", "group": "GeH₃", "length_ang": 2.437, "bond_order": 0.98, "charge": 0.28}, {"atoms": "Ge2–O6", "group": "OH", "length_ang": 1.863, "bond_order": 0.69, "charge": -0.81, "hydrogen_bonds_accepted": 2}, {"atoms": "Ge2–H11", "group": "H", "length_ang": 1.547, "bond_order": 0.94, "charge": -0.09}]}], "barrier": {"at_25_C_kJ_per_mol": {"ωB97M-V": 163.4, "PBE0-D3(BJ)": 125.6, "r²SCAN-D4": 86.9, "LC-ωPBE-D3(BJ)": 187.6, "ωB97M-V in C-PCM": 176.8}, "range_over_the_methods_kJ_per_mol": 100.7, "that_range_as_percent_of_ωB97M-V's_barrier": 62, "by_ωB97M-V_it_runs": "from the separate reactants to saddle 1", "its_parts_by_ωB97M-V_kJ_per_mol": {"energy_in_a_vacuum": 141.0, "the_continuum": -9.8, "zero_point_energy": -9.6, "thermal_enthalpy": 4.3, "minus_T_times_entropy": 37.5}, "the_same_rise_by_the_structures'_B3LYP-D4_kJ_per_mol": 112.5}, "rates": [{"celsius": 25, "barrier_by_ωB97M-V_kJ_per_mol": 163.4, "log10_of_the_rate_per_second_with_1_mol_per_L_of_etchant": {"ωB97M-V": -15.8, "PBE0-D3(BJ)": -9.2, "r²SCAN-D4": -2.4, "LC-ωPBE-D3(BJ)": -20.1, "ωB97M-V in C-PCM": -18.2}, "log10_of_the_dilute_rate_constant_from_the_separate_reactants_by_ωB97M-V_L_per_mol_s": -15.8}, {"celsius": 80, "barrier_by_ωB97M-V_kJ_per_mol": 171.2, "log10_of_the_rate_per_second_with_1_mol_per_L_of_etchant": {"ωB97M-V": -12.5, "PBE0-D3(BJ)": -6.9, "r²SCAN-D4": -1.1, "LC-ωPBE-D3(BJ)": -16.0, "ωB97M-V in C-PCM": -14.4}}], "net_reaction": {"about": "That bond's reaction with the neutral reagent, between separate molecules in the continuum with no explicit water, each at 1 mol/L but for water, which is pure. The path's own products may differ from these, as by taking up water. Against eight measured equilibria, ωB97M-V's net reactions are 28 kJ/mol (109%) too favourable for the four in which HF replaces a borate's OH, and 6 (47%) off on average for the rest.", "smiles": "OO + [GeH3][GeH2][GeH3] >> O + [OH][GeH]([GeH3])[GeH3]", "free_energy_at_25_C_kJ_per_mol": {"ωB97M-V": -351.1, "PBE0-D3(BJ)": -346.7, "r²SCAN-D4": -348.1, "LC-ωPBE-D3(BJ)": -351.4, "CCSD(T)": -360.8, "ωB97M-V in C-PCM": -342.4}, "energy_without_thermal_terms_by_ωB97M-V_kJ_per_mol": -367.5}, "starts_in_the_search": 8595, "doubts": ["Some of these results are doubtful; see the notes after them."], "series": ["Ge–H, with H or GeH₃ on the centre, in which what changes is the number of GeH₃ groups on the centre", "MH–H with two M′H₃ groups, in which what changes is the elements M and M′", "GeH(GeH₃)₂–H with each etchant"], "structures_ang": {"the separate cluster": ["Ge 0.078 -1.775 1.013", "Ge -0.942 0.286 0.205", "Ge 0.616 1.564 -1.163", "H 1.325 -1.458 1.865", "H -0.905 -2.591 1.881", "H 0.518 -2.656 -0.175", "H -2.202 -0.053 -0.624", "H -1.400 1.145 1.406", "H -0.028 2.865 -1.689", "H 1.074 0.728 -2.376", "H 1.867 1.945 -0.344"], "the reactants' complex": ["Ge -2.148 0.080 0.318", "Ge -0.371 -1.490 -0.241", "Ge 1.189 -1.797 1.604", "H 0.397 -1.011 -1.494", "O 1.135 1.775 -2.356", "O -0.294 1.741 -2.524", "O 1.311 1.999 0.327", "H -3.068 -0.530 1.397", "H -1.582 1.402 0.880", "H -3.009 0.419 -0.917", "H -1.009 -2.853 -0.597", "H 0.440 -2.232 2.880", "H 1.931 -0.479 1.919", "H 2.249 -2.869 1.272", "H 1.232 1.857 -1.366", "H 0.396 2.002 0.653", "H 1.696 1.196 0.718", "H -0.495 0.787 -2.475"], "saddle 1": ["Ge -2.731 1.449 -0.996", "Ge -1.075 -0.219 -0.340", "Ge -0.998 -0.784 2.030", "H 0.394 0.528 -0.687", "O 1.664 0.736 -0.861", "O 3.400 1.157 -1.133", "O 2.391 -1.673 0.143", "H -4.146 0.882 -0.762", "H -2.544 2.715 -0.141", "H -2.568 1.808 -2.485", "H -1.099 -1.472 -1.243", "H -0.708 0.485 2.852", "H -2.353 -1.374 2.469", "H 0.108 -1.824 2.299", "H 1.945 -0.148 -0.484", "H 3.304 1.285 -2.091", "H 1.763 -1.914 0.844", "H 3.253 -1.639 0.588"], "the products' complex": ["Ge -1.716 2.248 0.563", "Ge -0.933 -0.060 0.694", "Ge -0.856 -1.271 -1.420", "H 0.989 0.451 2.045", "O 2.302 1.082 -0.925", "O 0.861 0.010 1.190", "O 2.174 -2.394 0.814", "H -3.223 2.276 0.244", "H -0.952 2.988 -0.552", "H -1.471 2.970 1.903", "H -1.630 -0.860 1.819", "H -0.023 -0.476 -2.444", "H -0.227 -2.666 -1.232", "H -2.289 -1.435 -1.962", "H 1.794 0.744 -1.678", "H 1.823 0.726 -0.141", "H 1.660 -2.796 0.098", "H 1.718 -1.537 0.983"]}, "notes_on_the_results": {"doubts": ["The structures' own method gives a barrier 51 kJ/mol lower, so ωB97M-V's own saddle may lie elsewhere."]}, "run_times": ["search by a learned potential (OrbMol-v2) plus a model of solvation, 3 runs (11 to 18 atoms): 18 to 1,349 s each on 16 vCPUs (AMD EPYC).", "convergence of saddles, with the descents to their ends, by B3LYP-D4 in C-PCM water, in PySCF (18 atoms): 670 s on 8 vCPUs (AMD EPYC).", "relaxation of the lowest candidates by B3LYP-D4 in C-PCM water, in PySCF, 2 runs (18 atoms): 305 to 327 s each on 8 vCPUs (AMD EPYC, Intel Xeon).", "vibrations by B3LYP-D4 in C-PCM water, in PySCF, 4 runs (12 to 18 atoms): 214 to 527 s each on 16 vCPUs (AMD EPYC, Intel Xeon).", "relaxation of the lowest candidates by B3LYP-D4 in C-PCM water, in PySCF, 5 runs (3 to 12 atoms): 17 to 58 s each on 4 vCPUs (AMD EPYC).", "vibrations by B3LYP-D4 in C-PCM water, in PySCF, 4 runs (3 to 11 atoms): 7 to 227 s each on 4 vCPUs (AMD EPYC).", "search by a learned potential (OrbMol-v2) plus a model of solvation, 3 runs (3 to 7 atoms): 10 to 306 s each on 4 vCPUs (AMD EPYC).", "def2-TZVPD single points in PySCF, in four functionals in SMD water, and in ωB97M-V also in C-PCM and a vacuum, 8 runs (3 to 18 atoms): 18 to 577 s each on 4 vCPUs (AMD EPYC, Intel Xeon)."]}